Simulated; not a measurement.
{"formula": "Zr2Pt2Zn", "space_group": "P4/mbm", "property": "orbital make-up of the electronic states", "method": {"name": "r²SCAN, with Löwdin's projections of the states", "program": "our DFT code", "known_error": "In our tests on 61 crystals, our DFT code and VASP agreed within 0.05 eV on a centre and 1 point on a share nine times in ten, but another choice of orbitals often changes a share by 10 to 60% of itself, and typically moves a centre by 0.1 eV, or by 0.3 for an early metal's d and 0.7 for a metal's p."}, "notes": ["Our DFT code projects the states on free atoms' orbitals, made orthogonal by Löwdin's method, and our own script averages over energy, so counts and shares are approximate.", "A shell's centre is the mean energy of the middle 80% of its filled states, over all its element's atoms, and its marks are the means around their 10% and 90% points. Its count includes its share of the bonds, so a formally empty shell has one too.", "In our tests against measurement (in arXiv:1505.05245 and arXiv:2007.11150), r²SCAN put the d states of Zn and Cd 1.6 to 3.2 eV too high.", "Energies are from the Fermi level, and states are counted down to −12 eV, or −17 for Zr 4d and Zn 3d. A shell may have gaps between its marks, so its centre is a mean and needn't be a level. Weight in a distant band can pull a mark far out, and the centre too.", "Densities of states are of both spins, and are converged to about 5%, except beside narrow peaks and in dips. Those at the Fermi level are averaged over about 0.1 eV, so beside a steep edge they take in its tail.", "The rest of the states lies in shells that aren't named, such as most elements' outer s, or in no orbital, as between the atoms. Most metals' empty p shells aren't projected on, so their neighbours' counts and shares take in part of that weight.", "These states are calculated without spin–orbit coupling, which would split Pt 5d."], "structure": {"cell": {"a": 7.422, "c": 3.392}, "sites": [["Zr", "4g", 0.1709, 0.6709, 0], ["Pt", "4h", 0.3678, 0.8678, 0.5], ["Zn", "2b", 0, 0, 0.5]], "relaxed_in": "r²SCAN", "starting_structure": "a calculated one from the Alexandria database"}, "values": {"filled_shells": {"Zr 4d": {"electrons_per_atom": 3.1, "centre_eV": -2.72, "lower_mark_eV": -5.6, "upper_mark_eV": -0.3}, "Pt 5d": {"electrons_per_atom": 8.9, "centre_eV": -4.05, "lower_mark_eV": -5.5, "upper_mark_eV": -2.5}, "Zn 3d": {"electrons_per_atom": 10.0, "centre_eV": -7.13, "lower_mark_eV": -7.2, "upper_mark_eV": -6.9}}, "states_at_the_fermi_level_per_eV_per_atom": 0.6, "mean_states_per_eV_per_atom_in_ranges_from_the_fermi_level": {"−1.5 to 0 eV": 0.55, "−0.3 to 0 eV": 0.65, "0 to 0.3 eV": 0.52, "0 to 1.5 eV": 0.57}, "shares_at_the_fermi_level_percent": {"Zr 4d": 64, "Pt 5d": 11, "the rest": 25}, "states_at_the_fermi_level_per_eV_per_atom_of_its_element": {"Zr 4d": 0.96, "Pt 5d": 0.16, "Zn 3d": 0.01}}, "ground_state": {"method": "r²SCAN", "program": "our DFT code", "energy_above_hull_meV_per_atom": 110, "magnetic_order": "none"}, "notes_on_the_results": {"notes": ["Within 1.5 eV of the Fermi level the density of states, per eV and atom and averaged over about 0.1 eV, is highest (0.84) at +1.45 eV. Within 1.5 eV of the Fermi level it is lowest (0.24) at −1.45 eV."]}, "run_times": {"this_property": ["Our DFT code, r²SCAN single point with density of states (10 atoms, 275 k-points, 1,539-point k-mesh for the density of states): 16 s on 16 vCPUs (AMD EPYC)."]}}